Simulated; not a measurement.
{"material": "perovskite CaZrO₃, as a (111) film at 0% biaxial strain", "wanted": "its permittivity, soft modes and gap, as a capacitor's dielectric", "series": ["perovskite CaMO₃, as a (111) film at 0% biaxial strain: M changes", "perovskite CaZrO₃, as a (hkl) film at 0% biaxial strain: the film's plane changes", "perovskite AZrO₃, as a (111) film at 0% biaxial strain: A changes", "perovskite CaZrO₃, as a (111) film under biaxial strain: the strain changes"], "method": "Plane-wave PAW DFT in VASP 6.6.1 (a patched build, r10 and r13), at 0 K and without spin, in a neutral periodic cell, Ca₄Zr₄O₁₂. It has a cutoff of 600 eV, mostly the GW potentials, a correction for Pulay stress, and 16 k-points, moved a quarter of a step off Γ. The learned potential PET-MAD searched for distortions from 33 shaken starts, and PBEsol relaxed its lowest 2 minima and went on from the lowest. Each functional relaxed the atoms and the lattice itself, and went on downhill wherever a vibration at Γ was unstable, alone or with a strain, whose stiffness was taken from the learned potential. So only distortions with this cell's period were tried. The film is a bulk cell with no surfaces, which can stretch and shear out of its plane. Its strain is counted from the stress-free cell's lattice in the same functional, made cubic at its own volume, and is positive in tension. Force constants are by central differences: along all 57 directions in PBEsol, and along the soft and polar ones (11 in r²SCAN+rVV10 and 11 in the LDA) in the others, with PBEsol's between the rest. Optical permittivities and Born charges are by perturbation theory, which VASP doesn't have for meta-GGAs. So each permittivity that is labelled r²SCAN+rVV10 has that functional's structure and forces, but PBEsol's optical part and Born charges on that structure. For fields of 1 MV/cm, the atoms are relaxed at fixed strain under the field's forces on their zero-field Born charges, with the symmetry that the field leaves. Gaps are on a finer mesh through Γ. A hybrid's is for the r²SCAN+rVV10 structure, as PBEsol's gap there plus the hybrid's change from it on a coarse mesh. The dielectric-dependent hybrid is PBE0 with its share of exact exchange set to 1 over PBEsol's mean optical permittivity there. In PBEsol and the LDA the force constants and the relaxations in a field have a real-space grid twice as fine as the structure's, since the force on Zr is sensitive to it.", "definitions": "Permittivities are relative and at fixed strain, for one domain with classical ions at 0 K, and have no part from moving walls, hopping defects or carriers. a, b and c are the conventional axes of the ideal perovskite structure, as this cell deforms them. Where it shears them, values along a, b and c are along the three perpendicular directions that lie nearest to them. A mean is a third of the trace. A numerical range is for every force constant being 0.1 eV/Å² stiffer or softer, and a permittivity is given as over a value where a direction that carries a dipole is too flat to resolve. The permittivity between two fields is the change in electric displacement over the change in field, each applied to the relaxed cell. An axis's soft mode is the lowest transverse vibration that gives at least a tenth of the ions' permittivity along it, or else the one that gives most. Where several give about a tenth, a slight change in the forces can change which that is. Even with no strain, a film's plane can split equal vibrations, and so their share. Vibrations within 5 per cm of each other count as one. A negative frequency is an imaginary one. A polar distortion is one that allows a polarisation which the ions on their ideal sites wouldn't, and may be only a dopant's off-centring. Shifts are from the nearest ideal sites, less the anions' mean shift. Their polarisation has no part from the electrons, and includes that of the atoms that move around a dopant or vacancy, which isn't ferroelectricity. Space groups hold within 0.012 Å, and coordinations are Hoppe's effective ones. A cell's framework is the bonds of the cations on Zr's sites, up to 1.3 times each one's mean length. The cell counts as its phase while it keeps most of the ideal framework's bonds, gains few others, and keeps roughly its shape, so it may be tilted, distorted, or rebuilt around a dopant.", "known_errors": ["Against measurements, where the first method is judged by marks that were set beforehand. In these checks alone, a cell with any polar distortion counts as having a 1/ε of 0, since none of the measured crystals is ferroelectric.", "1/ε of zirconates, hafnates, scandates and like perovskites at room temperature, in r²SCAN+rVV10, PBEsol and the LDA: 22 values are off by a mean 10%, 13% and 11%, or with signs −2.5%, −8% and −2.3% (mark 20%). That passes.", "1/ε between undoped oxides or their axes, in r²SCAN+rVV10, PBEsol and the LDA: 20 changes are off by 23%, 24% and 26% of their mean size (mark 50%); the sign is right in 20, 20 and 20 of 20 (mark 80%). That passes. Scored again afterwards, with each polar cell's own permittivity: 20 changes are off by 24%, 26% and 26% of their mean size; the sign is right in 20, 19 and 20 of 20.", "Anatase's soft mode under strain, with no measurement on strained rutile, in r²SCAN+rVV10, PBEsol and the LDA: 3 changes are off by 113%, 121% and 62% of their mean size (mark 50%); the sign is right in 3, 3 and 3 of 3 (mark 100%). That misses.", "The permittivity in a field has no check against measurements for such oxides.", "Undoped oxides' soft modes at room temperature, in r²SCAN+rVV10, PBEsol and the LDA: 11 values are off by a mean 17%, 27% and 15%, or with signs −14%, −27% and −9% (mark 15%). That misses.", "Lattice constants from rutile to RuO₂, IrO₂ and SnO₂, in r²SCAN+rVV10, PBEsol and the LDA: 6 changes are off by 10%, 17% and 16% of their mean size (mark 20%); the sign is right in 6, 6 and 6 of 6 (mark 100%). That passes.", "Undoped oxides' lattice constants at room temperature, in r²SCAN+rVV10, PBEsol and the LDA: 12 values are off by a mean 0.2%, 0.3% and 1.2%, or with signs −0.2%, −0.3% and −1.2% (mark 0.5%). That passes.", "Undoped oxides' optical permittivity, which for the first method is PBEsol's on its structure, in r²SCAN+rVV10, PBEsol and the LDA: 7 values are off by a mean 15%, 16% and 15%, or with signs 15%, 16% and 15% (mark 10%). That misses.", "Undoped oxides' gaps, mostly optical ones, in HSE06, the dielectric-dependent hybrid, r²SCAN+rVV10, PBEsol and the LDA: 18 values are off by a mean 8%, 6%, 29%, 42% and 40%, or with signs −2.6%, 3.0%, −29%, −42% and −40% (mark 10%); 11 changes are off by 38%, 20%, 38%, 48% and 43% of their mean size (mark 50%); the sign is right in 10, 11, 10, 9 and 10 of 11 (mark 80%). That passes.", "A ferroelectric cell's permittivity is that of one frozen domain. So a dopant or strain that makes it more polar can lower it here, and yet raise it at room temperature, by bringing the Curie point nearer. No such permittivity has a check against measurements.", "A finer k-mesh moved a soft mode's force constant by up to 0.1 eV/Å² in rutile, anatase and SrTiO₃, which is about 3% of a permittivity of 100, and 30% of one of 1,000. Equivalent axes can differ by as much. Four cases were repeated whole on finer meshes, which moved their gaps by under 1%.", "In the first 63 repeats in Quantum ESPRESSO, with other potentials, PBEsol's 1/ε differed by a median 3%. Soft crystals differed more: KTaO₃'s permittivity was about 330 here and 2,500 there, and BaO's 109 and 75.", "The learned potential slightly favours polar forms. Of the first 135 cells that were searched again from another seed, two ended lower, by 1 and 4 meV per formula unit. "], "static_permittivity_normal_to_the_film": {"r²SCAN+rVV10": 38.8, "PBEsol": 43.5, "LDA": 39.3}, "static_permittivity_along_a_b_c": {"r²SCAN+rVV10": [31.7, 31.7, 53.4], "PBEsol": [34.4, 34.4, 62.8], "LDA": [30.3, 30.3, 57.6]}, "mean_static_permittivity": {"r²SCAN+rVV10": 38.9, "PBEsol": 43.9, "LDA": 39.4}, "principal_static_permittivities": {"r²SCAN+rVV10": [30.7, 32.6, 53.4], "PBEsol": [32.9, 35.9, 62.8], "LDA": [29.4, 31.3, 57.6]}, "optical_permittivity_along_a_b_c": {"PBEsol on the r²SCAN+rVV10 structure": [4.71, 4.71, 4.62], "PBEsol": [4.71, 4.71, 4.62], "LDA": [4.72, 4.72, 4.62]}, "normal to the film": {"static_permittivity's_numerical_range": {"r²SCAN+rVV10": [36.7, 41.6], "PBEsol": [40.5, 47.9], "LDA": [36.7, 43.1]}, "permittivity_between_fields_of_±1_MV_per_cm": {"r²SCAN+rVV10": 39.1, "PBEsol": 43.3, "LDA": 39.8}, "polarisation_gained_in_each_field_uC_per_cm2": {"r²SCAN+rVV10": [3.37, 3.37], "PBEsol": [3.75, 3.75], "LDA": [3.43, 3.43]}, "energy_stored_in_each_field_J_per_cm3": {"r²SCAN+rVV10": [1.7, 1.7], "PBEsol": [1.86, 1.86], "LDA": [1.72, 1.72]}}, "soft_mode_along_a_b_c_per_cm": {"r²SCAN+rVV10": [178, 178, 85], "PBEsol": [168, 168, 77], "LDA": [174, 174, 79]}, "its_share_of_the_ions'_permittivity": {"r²SCAN+rVV10": [0.14, 0.14, 0.63], "PBEsol": [0.15, 0.15, 0.68], "LDA": [0.16, 0.16, 0.68]}, "the_cell's_lowest_and_highest_optical_vibration_per_cm": {"PBEsol": [77, 756]}, "gap_eV": {"r²SCAN+rVV10": 4.49, "PBEsol": 3.93, "LDA": 3.95, "HSE06": 5.59, "dielectric-dependent hybrid": 6.0}, "dielectric-dependent_hybrid's_share_of_exact_exchange": 0.214, "space_group": {"r²SCAN+rVV10": "P2_1/c", "PBEsol": "P2_1/c", "LDA": "P2_1/c"}, "a_b_c_A": {"r²SCAN+rVV10": [4.024, 4.024, 3.979], "PBEsol": [4.015, 4.015, 3.971], "LDA": [3.981, 3.981, 3.932]}, "angles_deg": {"r²SCAN+rVV10": [89.9, 89.9, 89.3], "PBEsol": [89.9, 89.9, 89.3], "LDA": [89.9, 89.9, 89.2]}, "volume_per_formula_unit_A3": {"r²SCAN+rVV10": 64.43, "PBEsol": 64.02, "LDA": 62.3}, "mean_polar_shift_of_Zr_along_a_b_c_A": {"r²SCAN+rVV10": [0.0, 0.0, 0.0], "PBEsol": [0.0, 0.0, 0.0], "LDA": [0.0, 0.0, 0.0]}, "mean_angle_at_the_anions_that_join_octahedra_deg": {"r²SCAN+rVV10": 145.3, "PBEsol": 145.2, "LDA": 144.3}, "as_a_film": {"normal_along_a_b_c": [0.57, 0.57, 0.58], "mean_stress_in_the_plane_GPa": {"r²SCAN+rVV10": 1.6, "PBEsol": 1.6, "LDA": 1.8}, "energy_over_the_stress-free_cell_meV_per_formula_unit": {"r²SCAN+rVV10": 12.1, "PBEsol": 11.7, "LDA": 13.0}}, "what_explains_them_in_r²SCAN+rVV10": {"by_element": {"Ca": {"mean_bond_A": 2.448, "shortest_bond_A": 2.336, "coordination": 6.3, "largest_shift_A": 0.28, "mean_PBEsol_born_charge_along_a_b_c_e": [2.45, 2.45, 2.35]}, "Zr": {"mean_bond_A": 2.1, "shortest_bond_A": 2.096, "coordination": 6.0, "largest_shift_A": 0.0, "mean_PBEsol_born_charge_along_a_b_c_e": [5.84, 5.84, 5.75]}, "O": {"largest_shift_A": 0.66, "mean_PBEsol_born_charge_along_a_b_c_e": [-2.76, -2.76, -2.7]}}, "framework's_bonds": {"ideal": 24, "lost": 0, "new": 0}, "valence_edge": {"over_the_mean_potential_at_the_oxygen_cores_eV": 121.45, "elements'_shares": {"O": 0.96}}, "conduction_edge": {"over_the_mean_potential_at_the_oxygen_cores_eV": 125.94, "elements'_shares": {"Zr": 0.86, "O": 0.08, "Ca": 0.06}}}, "changes": {"from": "perovskite CaZrO₃, stress-free", "1000 over the mean static permittivity": {"r²SCAN+rVV10": -2.2, "PBEsol": -2.2, "LDA": -2.6, "methods_agree_on_the_sign": "yes"}, "the gap, in eV": {"r²SCAN+rVV10": -0.09, "PBEsol": -0.08, "LDA": -0.09, "HSE06": -0.09, "dielectric-dependent hybrid": -0.08, "methods_agree_on_the_sign": "yes"}}, "r²SCAN+rVV10_structure": {"cell_A": [[4.049, 4.049, -0.041], [3.999, -3.999, 0.0], [-0.049, -0.049, -7.958]], "fractional_positions": {"Ca": "0.0483 0.0117 0.5001; 0.9517 0.9883 0.9999; 0.5483 0.4883 0.5001; 0.4517 0.5117 0.9999", "Zr": "0.0000 0.5000 0.7500; 0.0000 0.5000 0.2500; 0.5000 0.0000 0.7500; 0.5000 0.0000 0.2500", "O": "0.9582 0.6089 0.5000; 0.0418 0.3911 0.0000; 0.2998 0.3009 0.6929; 0.4582 0.8911 0.5000; 0.2999 0.3008 0.3072; 0.5418 0.1089 0.0000; 0.2002 0.8009 0.8071; 0.2001 0.8008 0.1928; 0.7998 0.1991 0.6929; 0.7002 0.6991 0.8071; 0.7999 0.1992 0.3072; 0.7001 0.6992 0.1928"}}, "run_times": ["a search with the learned potential PET-MAD, 2 runs (20 atoms): 60 to 64 s each on 16 vCPUs (AMD EPYC).", "PBEsol relaxation in VASP, 5 runs (20 atoms): 86 to 152 s each on 16 vCPUs (AMD EPYC, Intel Xeon).", "PBEsol forces on displaced atoms in VASP, 8 runs (20 atoms): 419 to 1,097 s each on 16 vCPUs (AMD EPYC, Intel Xeon).", "r²SCAN+rVV10 relaxation in VASP, 2 runs (20 atoms): 686 to 696 s each on 16 vCPUs (AMD EPYC).", "PBEsol permittivity and Born charges by perturbation theory in VASP, 3 runs (20 atoms): 562 to 764 s each on 16 vCPUs (AMD EPYC).", "r²SCAN+rVV10 forces on displaced atoms in VASP, 5 runs (20 atoms): 495 to 871 s each on 16 vCPUs (AMD EPYC).", "r²SCAN+rVV10 relaxation under constant forces in VASP (20 atoms): 1,277 s on 16 vCPUs (AMD EPYC).", "r²SCAN+rVV10 levels on a fine mesh in VASP (20 atoms): 246 s on 16 vCPUs (AMD EPYC).", "PBEsol relaxation under constant forces in VASP (20 atoms): 180 s on 16 vCPUs (Intel Xeon).", "PBEsol levels on a fine mesh in VASP, 3 runs (20 atoms): 126 to 172 s each on 16 vCPUs (AMD EPYC, Intel Xeon).", "LDA relaxation in VASP, 2 runs (20 atoms): 115 to 154 s each on 16 vCPUs (AMD EPYC, Intel Xeon).", "LDA forces on displaced atoms in VASP, 3 runs (20 atoms): 442 to 815 s each on 16 vCPUs (AMD EPYC).", "LDA permittivity and Born charges by perturbation theory in VASP (20 atoms): 465 s on 16 vCPUs (AMD EPYC).", "LDA relaxation under constant forces in VASP (20 atoms): 249 s on 16 vCPUs (AMD EPYC).", "LDA levels on a fine mesh in VASP (20 atoms): 151 s on 16 vCPUs (AMD EPYC).", "HSE06 single point in VASP, 2 runs (20 atoms): 498 to 622 s each on 32 vCPUs (AMD EPYC).", "dielectric-dependent hybrid single point in VASP (20 atoms): 289 s on 32 vCPUs (AMD EPYC)."]}